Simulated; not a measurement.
{"formula": "Sc6NS2", "space_group": "P2_1/c", "property": "relaxed structure and formation energy", "method": {"name": "r²SCAN", "program": "dft", "known_error": "On compounds other than oxides and halides in our tests, it missed measured formation enthalpies by 0.06 eV per atom and volumes by 1.6% on average. Its competing phases and elements may have used any of our builds. Put on one zero, their energies agreed within 0.13 meV per atom in nine of ten, but about one magnetic run in fifty ended in another state."}, "notes": ["A learned potential took the relaxation's first steps, and DFT finished it. No distortion of lower symmetry was looked for, except any that an order of spins or orbitals brings, so the crystal may be unstable against one.", "The hull is built from a list of measured and predicted phases of these elements, in the same method. Most of those were relaxed by a learned potential and then loosely by DFT, which in a few left the potential's cell as it was.", "In our tests the cohesive energies of 22 transition metals missed by 0.4 eV per atom on average, and a compound carries its elements' errors in proportion.", "The states at the Fermi level are averaged over about 0.1 eV.", "A label such as Sc1 counts that element's sites, in the structure's order.", "The formation energy is relative to hcp Sc (ferromagnetic in r²SCAN, unlike the real metal; the moments lower that metal by about 40 meV per Sc atom), N₂ molecules and orthorhombic S₈.", "Our list of phases has no other structure of this formula, so none was compared."], "values": {"formation_energy_eV_per_atom": -1.352, "energy_above_hull_meV_per_atom": 81, "cohesive_energy_eV_per_atom": 5.23, "band_gap_eV": 0.0, "states_at_fermi_level_per_eV_per_atom": 0.75, "unenhanced_sommerfeld_coefficient_mJ_per_K2_per_mol_of_atoms": 1.76, "density_g_per_cm3": 3.56, "volume_Å3_per_atom": 18.01, "magnetic_order": "none", "dimensions_of_bonding": 3, "is_polar": false, "nearest_neighbours_Å": {"Sc–N": 2.21, "Sc–S": 2.57}, "neighbours": {"Sc1": "1 N at 2.21 Å, 2 S at 2.58 and 2.60 Å and 12 Sc at 3.10 to 3.77 Å", "Sc2": "1 N at 2.24 Å, 2 S at 2.57 and 2.76 Å and 10 Sc at 3.12 to 3.43 Å [1 more S at 3.34 Å]", "Sc3": "1 N at 2.30 Å, 3 S (1 at 2.59, 1 at 2.65 and 1 at 2.67 Å) and 11 Sc at 3.10 to 3.71 Å", "N": "6 Sc (2 at 2.21, 2 at 2.24 and 2 at 2.30 Å) [NSc₆ octahedron, angles 87 to 93°]", "S": "7 Sc at 2.57 to 2.76 Å"}, "lowest_mixture_of_other_formulas": [{"formula": "ScS", "space_group": "P6_3/mmc", "share_of_atoms": 0.444, "formation_energy_eV_per_atom": -2.123, "structure_is_by_analogy": true}, {"formula": "Sc", "share_of_atoms": 0.311}, {"formula": "Sc6N5", "space_group": "C2/m", "share_of_atoms": 0.244, "formation_energy_eV_per_atom": -2.002, "structure_is_from": "Alexandria"}], "energy_above_that_mixture_meV_per_atom": 81}, "structure": {"cell": {"a": 5.881, "b": 6.405, "c": 9.966, "beta": 120.28}, "sites": [["Sc", "4e", 0.0768, 0.0323, 0.2401], ["Sc", "4e", 0.2095, 0.6924, 0.0647], ["Sc", "4e", 0.3731, 0.1821, 0.0517], ["N", "2a", 0, 0, 0], ["S", "4e", 0.3408, 0.1259, 0.7774]], "relaxed_in": "r²SCAN", "before_relaxation": {"source": "a calculated one from the Alexandria database", "space_group": "P2_1/c", "cell": {"a": 5.903, "b": 6.417, "c": 9.991, "beta": 120.18}, "sites": [["Sc", "4e", 0.0773, 0.0334, 0.2403], ["Sc", "4e", 0.2118, 0.6937, 0.0665], ["Sc", "4e", 0.3723, 0.1826, 0.0523], ["N", "2a", 0, 0, 0], ["S", "4e", 0.3404, 0.1247, 0.7794]]}}, "notes_on_the_results": {"notes": ["Through their 1 N and 2 S, Sc1 and Sc2 each share edges with 2 Sc, and corners with 13 Sc (Sc–N/S–Sc 76 to 180°). Through its 1 N and 3 S, Sc3 shares edges with 5 Sc, and corners with 13 Sc (Sc–N/S–Sc 76 to 180°).", "No lower state came from starting with parallel or opposed spins."]}, "run_times": {"relaxation_and_ground_state": ["The learned potential PET-MAD, first guess at the structure, which DFT may not use (18 atoms): 14 s on 4 vCPUs (AMD EPYC).", "r²SCAN single point (18 atoms, 36 k-points, spin-polarised): 28 s on 4 vCPUs (AMD EPYC).", "r²SCAN single point, 12 runs (18 atoms): from 7 s (96 k-points, light settings) to 46 s (96 k-points, spin-polarised, light settings) on 16 vCPUs, summing to 3.8 min.", "r²SCAN relaxation (18 atoms, 120 k-points, 7 steps): 24 s on 16 vCPUs (AMD EPYC).", "r²SCAN single point with band energies (18 atoms, 126 k-points, bands at 217 k-points): 20 s on 16 vCPUs (AMD EPYC).", "Together these used 75 vCPU-minutes."]}}